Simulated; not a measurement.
{"material": "amorphous Zr₅₀Ti₃₀La₂₀ oxide", "nominal_atomic_percent": {"La": 6.9, "O": 65.52, "Ti": 10.34, "Zr": 17.24}, "how_its_cells_were_made": "The learned potential PET-MAD-S 1.6 cooled 6 melts of about 98 atoms (starting temperature 3700 to 4200 K) at 82 to 93 K/ps, with its pressure corrected to DFT's, to 45% of their starting temperature, and then to 300 K in a few ps. VASP, in r²SCAN+rVV10 without spin, then relaxed each glass's atoms and volume at 0 K. Springs kept the hot anions from pairing. So fast a quench leaves more disorder than a real glass has, and the composition may really crystallise or unmix.", "cell": "Number 4 of 6. One cell's values scatter about the glass's.", "atoms_in_the_cell": {"La": 8, "O": 66, "Ti": 10, "Zr": 17}, "structure": {"method": "A learned potential's quench, last relaxed in r²SCAN+rVV10 by our DFT code.", "cubic_cell_side_angstrom": 10.971, "positions_angstrom": {"La": [[3.09, 10.6, 8.5], [3.6, 10.36, 4.39], [3.67, 6.29, 3.4], [6.47, 5.4, 8.18], [5.69, 4.66, 1.0], [0.33, 6.15, 4.53], [6.64, 9.86, 6.56], [2.91, 3.74, 8.35]], "O": [[9.66, 2.84, 8.72], [9.2, 5.42, 3.74], [7.62, 3.42, 3.7], [0.75, 4.07, 9.92], [6.7, 3.63, 6.63], [1.5, 10.22, 3.17], [8.66, 5.76, 7.09], [7.82, 10.36, 4.38], [4.63, 2.07, 8.56], [5.87, 10.35, 9.56], [3.55, 1.32, 2.93], [0.32, 4.34, 2.22], [4.3, 5.74, 6.93], [5.99, 1.16, 4.9], [8.18, 9.81, 0.34], [10.39, 0.45, 9.89], [3.46, 0.03, 0.29], [0.46, 0.84, 1.28], [2.4, 8.46, 0.08], [9.21, 7.82, 9.6], [1.37, 1.71, 4.41], [4.33, 4.01, 2.95], [4.66, 5.28, 9.64], [9.74, 2.72, 0.61], [6.76, 3.55, 9.92], [8.97, 5.05, 9.51], [3.43, 5.76, 0.89], [8.89, 1.77, 6.1], [10.09, 4.18, 5.87], [10.47, 10.64, 4.89], [5.1, 8.28, 10.93], [1.88, 6.28, 9.7], [10.9, 6.62, 8.03], [10.94, 9.12, 0.4], [5.14, 2.22, 0.55], [2.02, 1.62, 9.21], [6.98, 1.04, 7.77], [2.12, 4.7, 4.43], [10.72, 6.45, 0.33], [8.14, 8.12, 5.55], [1.53, 6.63, 2.41], [2.26, 2.96, 0.76], [10.65, 8.15, 3.38], [3.3, 8.64, 2.52], [0.02, 0.78, 7.24], [8.87, 9.89, 7.68], [7.11, 6.76, 10.72], [3.71, 2.83, 6.05], [8.07, 1.39, 10.06], [7.58, 1.09, 2.27], [5.2, 8.23, 5.14], [3.76, 8.14, 8.24], [6.66, 5.95, 5.25], [4.55, 10.9, 6.7], [8.25, 4.72, 0.96], [2.55, 7.36, 5.39], [9.69, 10.47, 2.47], [9.95, 2.12, 3.66], [5.42, 10.03, 2.14], [6.97, 7.91, 8.09], [8.01, 8.28, 3.05], [0.99, 3.49, 7.17], [2.07, 10.18, 6.19], [10.54, 8.35, 5.98], [5.91, 6.59, 2.74], [0.82, 9.28, 8.38]], "Ti": [[3.92, 7.4, 6.52], [0.39, 9.99, 6.62], [9.4, 9.07, 4.39], [9.99, 10.62, 0.52], [4.1, 9.39, 1.03], [0.2, 0.55, 3.17], [3.54, 1.67, 1.17], [8.56, 3.25, 10.28], [8.89, 6.22, 10.87], [6.72, 7.37, 4.15]], "Zr": [[1.2, 8.54, 2.02], [10.9, 2.24, 5.78], [3.69, 6.97, 10.06], [8.07, 4.57, 5.31], [1.44, 5.12, 0.74], [0.63, 2.1, 10.5], [5.47, 2.01, 6.62], [3.07, 3.04, 4.17], [0.5, 7.81, 9.72], [9.14, 7.73, 7.43], [9.03, 0.9, 8.15], [7.04, 8.68, 9.97], [9.41, 3.8, 2.45], [7.89, 1.45, 4.22], [6.08, 1.4, 9.81], [7.42, 10.11, 2.25], [10.42, 4.65, 7.94]]}}, "density": {"method": "The volume that VASP's r²SCAN+rVV10 gave after the learned potential's quench.", "known_error": "It was 4% from the measured density (root mean square) in 45 oxide glasses and dense films.", "g_per_cm3": 5.28}, "thermal_conductivity": {"method": "Calculated by the harmonic theory of Allen and Feldman, in r²SCAN+rVV10 without spin, by our plane-wave PAW DFT code. That relaxed the cell's atoms again at its volume, to 0.003 eV/Å, and found its force constants by perturbation theory, at 500 eV and Γ. They were interpolated to 4×4×4 wavevectors, with the long-ranged forces of the Born charges. A mode's diffusivity sums its couplings to the others by the heat flux, and we gave that sum's delta function a Gaussian's standard deviation of 1.1 meV, which is four spacings of the lower half of the modes. The modes have Bose–Einstein statistics, and the structure is frozen at every temperature. Anharmonicity, the long free paths of sound waves, any electrons' heat and a film's interfaces are left out.", "known_error": "It usually reads low, and it failed its check on films. For about 55 bulk oxide glasses at room temperature, it gave a median 0.8 of the measured value, and 0.65 to 1.1 for eight in ten. About a quarter of those were measured as diffusivities, which we multiplied by our own heat capacities. For 19 oxide and nitride films the median was 0.8 too, but that range was 0.5 to 1.6, and it predicted the changes between one laboratory's films no better than assuming none. In–Zn and In–Ga–Zn oxides read 0.45 to 0.75, and no oxide of Hf or Zr could be checked. Other temperatures are nearly unchecked, and the cold values can be much lower still, as Si₃N₄'s was at 100 K.", "at_300_k_w_per_m_k": 0.909, "along_x_y_and_z_at_300_k_w_per_m_k": [0.901, 0.984, 0.843], "by_temperature_w_per_m_k": {"100 K": 0.435, "150 K": 0.616, "200 K": 0.748, "250 K": 0.842, "300 K": 0.909, "400 K": 0.993, "500 K": 1.04, "600 K": 1.07}}, "dielectric_response": {"method": "Perturbation theory in r²SCAN+rVV10 by our DFT code, on a shifted 2×2×2 mesh, with the ions' part from the harmonic modes at Γ. One soft mode can dominate that part in a cell.", "known_error": "These weren't themselves checked against measurements. In 356 oxide cells both constants were a median 2% above those of a method in VASP, whose static constant erred by about 25% against measured oxides. That one was 1.6 to 1.8 times too high for five of nine films with much La or Zr, and only 0.4 to 0.6 of the four highest measured constants, those of Nb₂O₅, SrTa₂O₆, LaLuO₃ and a bismuth borate.", "electronic_dielectric_constant": 4.71, "static_dielectric_constant": 24.7, "mean_born_charges_e": {"La": 4.41, "O": -2.57, "Ti": 4.6, "Zr": 5.2}}, "run_times": ["r²SCAN+rVV10 relaxation, perturbation theory with a field and Allen–Feldman sums in our DFT code (101 atoms): 578 s on 16 vCPUs (AMD EPYC)."]}